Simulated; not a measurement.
{"formula": "Na3VB6O13", "space_group": "P2_12_12_1", "property": "an insulator's quasiparticle gap, as photoemission measures it", "method": {"name": "G₀W₀, starting from the crystal as relaxed in r²SCAN", "program": "dft", "settings": {"start": "PBE"}, "as_run": ["G₀W₀ from PBE, by the DFT code, on the structure that r²SCAN relaxed in the DFT code, with the screening's full dependence on frequency and without spin–orbit coupling or phonons."], "by_quantity": ["band gap, least direct gap: G₀W₀ from PBE"], "in_general": "One step of many-body perturbation theory corrects a starting functional's band edges for screened exchange and correlation. Excitons, phonons and spin–orbit coupling, which usually lower absorption edges, are left out. Started from r²SCAN it averaged 0.1 eV above 24 simple solids' measured gaps, and started from HSE06 0.3, scattering by 0.2. Those tests extrapolated the basis, where this calculation takes the DFT code's correction for it, and their errors needn't hold where compact d or f levels form a band edge. The DFT code calculates the quasiparticle levels. Our own scripts extrapolate them in k-points, apply the DFT code's correction for the incomplete basis, interpolate the corrections onto the crystal's denser bands, and for heavy atoms may estimate spin–orbit coupling from its effect in r²SCAN.", "caveats": ["One step of GW depends on its start. From PBE it usually leaves gaps too narrow, most with shallow filled d levels, or where it more than doubles PBE's gap."]}, "notes": ["G₀W₀ from PBE, by the DFT code, on the structure that r²SCAN relaxed in the DFT code, with the screening's full dependence on frequency and without spin–orbit coupling or phonons."], "caution": "Some of these results are doubtful; see the notes after them.", "values": {"band_gap_by_G₀W₀_from_PBE_in_eV": 6.43, "least_direct_gap_by_G₀W₀_from_PBE_in_eV": 6.43, "excess_of_the_least_direct_gap_over_the_band_gap_by_G₀W₀_from_PBE_in_eV": 0}, "structure": {"cell": {"a": 7.657, "b": 10.181, "c": 12.463}, "sites": [["Na", "4a", 0.1306, 0.0046, 0.0196], ["Na", "4a", 0.2326, 0.291, 0.2638], ["Na", "4a", 0.243, 0.7261, 0.2621], ["V", "4a", 0.0502, 0.989, 0.7466], ["B", "4a", 0.0327, 0.6299, 0.0778], ["B", "4a", 0.033, 0.3707, 0.0767], ["B", "4a", 0.094, 0.0014, 0.2741], ["B", "4a", 0.1972, 0.2739, 0.5056], ["B", "4a", 0.1997, 0.7261, 0.5047], ["B", "4a", 0.2258, 0.5015, 0.9424], ["O", "4a", 0.0259, 0.8439, 0.8027], ["O", "4a", 0.0293, 0.1174, 0.3111], ["O", "4a", 0.0436, 0.0992, 0.8432], ["O", "4a", 0.0353, 0.8846, 0.3138], ["O", "4a", 0.1066, 0.8395, 0.497], ["O", "4a", 0.1117, 0.5003, 0.0414], ["O", "4a", 0.1138, 0.1574, 0.4916], ["O", "4a", 0.122, 0.5169, 0.8442], ["O", "4a", 0.1561, 0.3856, 0.4484], ["O", "4a", 0.1663, 0.7285, 0.0761], ["O", "4a", 0.1696, 0.2737, 0.0794], ["O", "4a", 0.1746, 0.6207, 0.4372], ["O", "4a", 0.2243, 0.0013, 0.1978]], "relaxed_in": "r²SCAN", "starting_structure": "a measured one from the Crystallography Open Database"}, "notes_on_the_results": {"notes": ["Band gap by G₀W₀: 6.43 eV, direct, at Γ. Other k-points, in another valley or along a flat band, lie so near an edge in energy that whether the gap is direct is too close to tell. Taken at face value, the valence band is 0.03 eV lower at the zone-boundary point k = (0.5, 0, 0) than at Γ, and the conduction band is 0.01 eV higher at the zone-boundary point k = (0, 0, 0.5) than at Γ. Here k is in the reciprocal axes of the conventional cell.", "In PBE, G₀W₀'s two edge states lie 3.50 eV apart. With bare exact exchange in place of PBE's exchange and correlation they would lie 16.6 eV apart, so screening takes back 10.1 eV. The quasiparticles' weights Z are 0.76 at the top and 0.75 at the bottom.", "Convergence: 8 k-points, with the screening and the empty bands cut off at 100 eV, give an unconverged 6.77 eV between the final edge states. Extrapolating the mesh, from 4 and 8 points, changes that by −0.01 eV. The DFT code's own correction for the incomplete basis, taken from two further runs on that finer mesh, one without it and one with it and with the program's own choice of bands and screening cutoff, changes those states' separation by −0.33 eV. The numerical error is about ±0.25 eV, mostly from the basis. That error's share from the basis isn't measured for this crystal, but is taken as 40% of the correction, and at least 0.25 eV.", "The compact d levels of V converge very slowly with the basis in GW, so where they form a band edge, the gap rests on the DFT code's correction for that basis, and may be off by a few tenths of an eV. But its accuracy isn't established for V, where the error may be larger."], "on_the_method": {"caveats": ["The compact d levels of V converge very slowly with the basis in GW, so where they form a band edge, the gap rests on the DFT code's correction for that basis, and may be off by a few tenths of an eV. But its accuracy isn't established for V, where the error may be larger.", "The numerical error is about ±0.25 eV, mostly from the basis. That error's share from the basis isn't measured for this crystal, but is taken as 40% of the correction, and at least 0.25 eV."], "uncertainty_of_the_calculation": {"band gap": "0.25 eV"}}}, "run_times": {"this_calculation": ["G₀W₀@PBE quasiparticle energies with their ground state, 2 runs (92 atoms, 2,478 bands, 100 eV screening cutoff): 24 min (4 k-points) and 56 min (8 k-points) on 60 vCPUs (AMD EPYC).", "G₀W₀@PBE quasiparticle energies without the basis correction, with their ground state (92 atoms, 8 k-points, 2,478 bands, 100 eV screening cutoff): 1.8 min on 60 vCPUs (Intel Xeon).", "G₀W₀@PBE quasiparticle energies with the basis correction, with their ground state (92 atoms, 8 k-points, 1,518 bands, 101 eV screening cutoff): 12 min on 60 vCPUs (Intel Xeon).", "r²SCAN single point with band energies (92 atoms, 12 k-points, bands at 2 k-points): 89 s on 16 vCPUs (Intel Xeon).", "Together these used 94 vCPU-hours."]}}